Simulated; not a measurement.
{"formula": "Na2Tl3GaI6", "space_group": "C2/m", "property": "relaxed structure and formation energy", "method": {"name": "r²SCAN+rVV10", "program": "our DFT code"}, "notes": ["A learned potential took the relaxation's first steps, and DFT finished it. No distortion of lower symmetry was looked for, except any that an order of spins or orbitals brings, so the crystal may be unstable against one.", "The values with spin–orbit coupling rest on a further run, with no atom moved. All the others leave it out. In our tests on six compounds, our DFT code and VASP differed by 0.01 eV per atom on average in the coupling's effect on the formation energy.", "The hull is built from a list of measured and predicted phases of these elements, in the same method. Most of those were relaxed by a learned potential and then loosely by DFT, which in a few left the potential's cell as it was.", "Without spin–orbit coupling, which lowers free atoms of Tl, Pb, Bi and Po, the cohesive energy is too high.", "A label such as Tl1 counts that element's sites, in the structure's order.", "The formation energy is relative to bcc Na, hcp Tl, α-Ga and solid I₂.", "Our list of phases has no other structure of this formula, so none was compared.", "Without spin–orbit coupling, the gap in r²SCAN+rVV10 of a halide of Tl or Pb is typically about 10% too narrow.", "With spin–orbit coupling a gap in r²SCAN+rVV10 is usually too narrow, so it needn't be nearer the real one than the gap without."], "structure": {"cell": {"a": 20.808, "b": 4.677, "c": 9.597, "beta": 105.15}, "sites": [["Na", "4i", 0.3321, 0, 0.1654], ["Tl", "2a", 0, 0, 0], ["Tl", "4i", 0.3346, 0, 0.6676], ["Ga", "2c", 0, 0, 0.5], ["I", "4i", 0.1636, 0, 0.6002], ["I", "4i", 0.1725, 0, 0.0685], ["I", "4i", 0.4921, 0, 0.2593]], "relaxed_in": "r²SCAN+rVV10", "before_relaxation": {"source": "a calculated one from the Alexandria database", "space_group": "C2/m", "cell": {"a": 21.164, "b": 4.797, "c": 9.739, "beta": 104.31}, "sites": [["Na", "4i", 0.3322, 0, 0.1658], ["Tl", "2a", 0, 0, 0], ["Tl", "4i", 0.3338, 0, 0.6676], ["Ga", "2c", 0, 0, 0.5], ["I", "4i", 0.1635, 0, 0.5991], ["I", "4i", 0.1723, 0, 0.069], ["I", "4i", 0.4925, 0, 0.2591]]}}, "values": {"formation_energy_eV_per_atom": -0.88, "energy_above_hull_meV_per_atom": 46, "cohesive_energy_eV_per_atom": 2.64, "band_gap_eV": 2.26, "gap_is_direct": false, "least_direct_gap_eV": 2.27, "density_g_per_cm3": 5.49, "volume_Å3_per_atom": 37.57, "magnetic_order": "none", "formation_energy_with_spin_orbit_eV_per_atom": -0.832, "band_gap_with_spin_orbit_eV": 2.06, "least_direct_gap_with_spin_orbit_eV": 2.09, "dimensions_of_bonding": 3, "is_polar": false, "nearest_neighbours_Å": {"Na–I": 3.21, "Ga–I": 3.26, "Tl–I": 3.45}, "neighbours": {"Na": "6 I (2 at 3.21 and 4 at 3.23 Å) [NaI₆ octahedron]", "Tl1 and Tl2": "6 I at 3.45 to 3.49 Å [TlI₆ octahedron, angles 84 to 96°]", "Ga": "6 I (4 at 3.26 and 2 at 3.29 Å) [GaI₆ octahedron, angles 86 to 94°]", "I1": "2 Na at 3.23 Å, 1 Ga at 3.29 Å and 3 Tl (1 at 3.45 and 2 at 3.48 Å)", "I2": "3 Na (1 at 3.21 and 2 at 3.23 Å) and 3 Tl at 3.48 Å", "I3": "1 Na at 3.21 Å, 2 Ga at 3.26 Å and 3 Tl (2 at 3.45 and 1 at 3.49 Å)"}, "lowest_mixture_of_other_formulas": [{"formula": "TlI", "space_group": "Cmcm", "share_of_atoms": 0.417, "formation_energy_eV_per_atom": -0.724, "structure_is_from": "the Materials Project"}, {"formula": "NaI", "space_group": "Fm-3m", "share_of_atoms": 0.333, "formation_energy_eV_per_atom": -1.472, "structure_is_from": "the Materials Project"}, {"formula": "TlGaI3", "space_group": "P2_1/c", "share_of_atoms": 0.208, "formation_energy_eV_per_atom": -0.645, "structure_is_from": "Alexandria"}, {"formula": "Ga", "share_of_atoms": 0.042}], "energy_above_that_mixture_meV_per_atom": 46}, "notes_on_the_results": {"notes": ["Through its 6 I, Na shares edges with 4 Na, 6 Tl and 2 Ga, and corners with 6 Tl. Through its 6 I, Tl1 shares edges with 4 Na, 6 Tl and 2 Ga, and corners with 2 Na and 4 Ga. Through its 6 I, Tl2 shares edges with 4 Na, 6 Tl and 2 Ga, and corners with 5 Na and 1 Ga. Through its 6 I, Ga shares edges with 4 Na, 6 Tl and 2 Ga, and corners with 6 Tl.", "No moments survive from a start with parallel spins.", "The band gap is indirect, from the zone-boundary point k = (1, 0, 0) to the zone-boundary point k = (0.5, 0.5, 0). The least direct gap lies at the zone-boundary point k = (1, 0, 0). Here k is in the reciprocal axes of the conventional cell."], "on_the_method": {"known_error": "On compounds with a large volume per atom in our tests, it missed measured formation enthalpies by 0.06 eV per atom and volumes by 1.7% on average. Its competing phases and elements may have used any of our builds. Put on one zero, their energies agreed within 0.13 meV per atom in nine of ten, but about one magnetic run in fifty ended in another state."}}, "run_times": {"relaxation_and_ground_state": ["The learned potential PET-MAD, first guess at the structure, which DFT may not use (12 atoms): 9 s on 4 vCPUs (AMD EPYC).", "Our DFT code, r²SCAN+rVV10 single point, 2 runs (12 atoms): 12 s (15 k-points) and 32 s (24 k-points, spin-polarised) on 4 vCPUs (Intel Xeon).", "Our DFT code, r²SCAN+rVV10 relaxation, 2 runs (12 atoms): 13 s (24 k-points, 6 steps) and 19 s (96 k-points, 3 steps) on 16 vCPUs (Intel Xeon).", "Our DFT code, r²SCAN+rVV10 single point with band energies, 2 runs (12 atoms, 24 k-points): 13 s (bands at 42 k-points) and 21 s (bands at 74 k-points) on 16 vCPUs (Intel Xeon).", "Our DFT code, r²SCAN+rVV10+SOC single point with band energies, 2 runs (12 atoms, 15 k-points): 17 s (bands at 10 k-points) and 24 s (with a search for the band edges over many further k-points) on 16 vCPUs (Intel Xeon).", "Together these used 32 vCPU-minutes."]}}